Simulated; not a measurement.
{"formula": "SrSeBr", "space_group": "Cmce", "property": "band gap", "method": {"name": "HSE06, without phonons or spin–orbit coupling", "program": "dft", "known_error": "In our tests HSE06 closed several narrow gaps, of up to 0.3 eV, and an optical one of 0.75 eV. A zero can also be false where the real crystal has a lower symmetry."}, "notes": ["The calculation keeps the crystal's symmetry, so it could miss a gap that needs orbitals or charges to order, or atoms to pair."], "values": {"band_gap_eV": 0.0}, "structure": {"cell": {"a": 5.508, "b": 16.507, "c": 7.952}, "sites": [["Sr", "8f", 0, 0.1238, 0.0359], ["Se", "8e", 0.25, 0.4809, 0.25], ["Br", "8f", 0, 0.1972, 0.4023]], "relaxed_in": "r²SCAN+rVV10", "starting_structure": "a calculated one from the Alexandria database"}, "ground_state": {"method": "r²SCAN+rVV10", "program": "dft", "energy_above_hull_meV_per_atom": 50, "band_gap_eV": 0.0, "magnetic_order": "none"}, "run_times": {"this_property": ["HSE06 single point with band energies (12 atoms, 48 k-points, bands at 3 k-points): 59 s on 16 vCPUs (Intel Xeon)."]}}